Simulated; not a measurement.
{"formula": "Li2HPO3·H2O", "space_group": "P2_1/c", "property": "orbital make-up of the electronic states", "method": {"name": "r²SCAN+rVV10, with Löwdin's projections of the states", "program": "our DFT code", "known_error": "In our tests on 61 crystals, our DFT code and VASP agreed within 0.05 eV on a centre and 1 point on a share nine times in ten, but another choice of orbitals often changes a share by 10 to 60% of itself, and typically moves a centre by 0.1 eV, or by 0.3 for an early metal's d and 0.7 for a metal's p."}, "notes": ["Our DFT code projects the states on free atoms' orbitals, made orthogonal by Löwdin's method, and our own script averages over energy, so counts and shares are approximate.", "A shell's centre is the mean energy of the middle 80% of its filled states, over all its element's atoms, and its marks are the means around their 10% and 90% points. Its count includes its share of the bonds, so a formally empty shell has one too.", "What a shell has below the lowest energy that is counted, as in the 2s bands of N, O and F, is left out, so its count can be short.", "Energies are from the valence-band top, and states are counted down to −12 eV. A shell may have gaps between its marks, so its centre is a mean and needn't be a level. Weight in a distant band can pull a mark far out, and the centre too.", "The shares of the highest filled and the lowest empty state are means over any states that are degenerate with them. Those within 0.3 eV can differ, since a flatter band nearby can outweigh that state.", "The remaining notes are on the crystal's structure and ground state.", "The gap in r²SCAN+rVV10 is typically 20 to 30% too narrow, by our tests."], "caution": "Some of these results are doubtful; see the notes after them.", "values": {"filled_shells": {"H 1s": {"electrons_per_atom": 0.6, "centre_eV": -4.62, "lower_mark_eV": -7.5, "upper_mark_eV": -0.5}, "P 3p": {"electrons_per_atom": 1.5, "centre_eV": -4.66, "lower_mark_eV": -6.8, "upper_mark_eV": -3.1}, "O 2p": {"electrons_per_atom": 5.1, "centre_eV": -2.29, "lower_mark_eV": -5.8, "upper_mark_eV": -0.4}}, "shares_within_0.3_eV_of_the_valence_band_top_percent": {"O 2p": 90, "H 1s": 7, "the rest": 2}, "shares_within_0.3_eV_of_the_conduction_band_bottom_percent": {"H 1s": 34, "P 3p": 10, "O 2p": 8, "the rest": 48}, "shares_of_the_highest_filled_state_percent": {"O 2p": 71, "H 1s": 24, "P 3p": 1, "the rest": 4}, "shares_of_the_lowest_empty_state_percent": {"H 1s": 37, "P 3p": 10, "O 2p": 7, "the rest": 47}}, "structure": {"cell": {"a": 4.985, "b": 8.975, "c": 16.646, "beta": 93.41}, "sites": [["Li", "4e", 0.1771, 0.1478, 0.0468], ["Li", "4e", 0.1887, 0.6796, 0.6114], ["Li", "4e", 0.3047, 0.6686, 0.9461], ["Li", "4e", 0.3069, 0.1569, 0.4399], ["H", "4e", 0.0755, 0.7358, 0.2511], ["H", "4e", 0.2271, 0.0111, 0.8078], ["H", "4e", 0.2271, 0.0632, 0.288], ["H", "4e", 0.3062, 0.0225, 0.6818], ["H", "4e", 0.2884, 0.0802, 0.1984], ["H", "4e", 0.3886, 0.7341, 0.2426], ["P", "4e", 0.2002, 0.0113, 0.602], ["P", "4e", 0.3023, 0.0019, 0.8905], ["O", "4e", 0.1054, 0.5066, 0.8952], ["O", "4e", 0.18, 0.6394, 0.4222], ["O", "4e", 0.185, 0.1425, 0.9276], ["O", "4e", 0.2238, 0.7112, 0.7281], ["O", "4e", 0.2623, 0.1378, 0.2473], ["O", "4e", 0.3021, 0.1481, 0.5581], ["O", "4e", 0.3106, 0.6331, 0.0671], ["O", "4e", 0.3907, 0.0002, 0.1028]], "relaxed_in": "r²SCAN+rVV10", "starting_structure": "a calculated one from the Materials Project"}, "ground_state": {"method": "r²SCAN+rVV10", "program": "our DFT code", "energy_above_hull_meV_per_atom": 18, "magnetic_order": "none"}, "notes_on_the_results": {"notes": ["The rest of the states lies in shells that aren't named, such as most elements' outer s, or in no orbital, as between the atoms. At the conduction-band bottom it is so large that the named shells are a poor description. Most metals' empty p shells aren't projected on, so their neighbours' counts and shares take in part of that weight."]}, "run_times": {"this_property": ["Our DFT code, r²SCAN+rVV10 single point with density of states (80 atoms, 45 k-points, 308-point k-mesh for the density of states): 2.9 min on 16 vCPUs (AMD EPYC)."]}}